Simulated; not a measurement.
{"formula": "SrNi2Cu3", "space_group": "P6/mmm", "property": "relaxed structure and formation energy", "method": {"name": "r²SCAN", "program": "dft", "known_error": "On alloys and other crystals with few anions or none in our tests, it missed measured formation enthalpies by 0.05 eV per atom and volumes by 1.5% on average. Its competing phases and elements may have used any of our builds. Put on one zero, their energies agreed within 0.13 meV per atom in nine of ten, but about one magnetic run in fifty ended in another state."}, "notes": ["A learned potential took the relaxation's first steps, and DFT finished it. No distortion of lower symmetry was looked for, except any that an order of spins or orbitals brings, so the crystal may be unstable against one.", "The hull is built from a list of measured and predicted phases of these elements, in the same method. Most of those were relaxed by a learned potential and then loosely by DFT, which in a few left the potential's cell as it was.", "In our tests the cohesive energies of 22 transition metals missed by 0.4 eV per atom on average, and a compound carries its elements' errors in proportion.", "The states at the Fermi level are averaged over about 0.1 eV.", "The formation energy is relative to fcc Sr (ferromagnetic in r²SCAN, unlike the real metal; the moments lower that metal by about 8 meV per Sr atom), ferromagnetic fcc Ni and fcc Cu.", "Our list of phases has no other structure of this formula, so none was compared."], "structure": {"cell": {"a": 5.105, "c": 3.945}, "sites": [["Sr", "1a", 0, 0, 0], ["Ni", "2c", "1/3", "2/3", 0], ["Cu", "3g", 0.5, 0, 0.5]], "relaxed_in": "r²SCAN", "before_relaxation": {"source": "a calculated one from the Open Quantum Materials Database", "space_group": "P6/mmm", "cell": {"a": 5.168, "c": 3.973}, "sites": [["Sr", "1a", 0, 0, 0], ["Ni", "2c", "1/3", "2/3", 0], ["Cu", "3g", 0.5, 0, 0.5]]}}, "values": {"formation_energy_eV_per_atom": -0.007, "energy_above_hull_meV_per_atom": 37, "cohesive_energy_eV_per_atom": 3.8, "band_gap_eV": 0.0, "states_at_fermi_level_per_eV_per_atom": 0.44, "unenhanced_sommerfeld_coefficient_mJ_per_K2_per_mol_of_atoms": 1.04, "density_g_per_cm3": 7.38, "volume_Å3_per_atom": 14.84, "magnetic_order": "none", "dimensions_of_bonding": 3, "is_polar": false, "nearest_neighbours_Å": {"Ni–Cu": 2.46, "Sr–Ni": 2.95}, "neighbours": {"Sr": "6 Ni at 2.95 Å and 12 Cu at 3.23 Å", "Ni": "6 Cu at 2.46 Å, 3 Sr at 2.95 Å and 3 Ni at 2.95 Å", "Cu": "4 Ni at 2.46 Å, 4 Cu at 2.55 Å and 4 Sr at 3.23 Å [icosahedron]"}, "shortest_distances_of_other_pairs_Å": {"Sr–Sr": 3.95}, "lowest_mixture_of_other_formulas": [{"formula": "SrNiCu12", "space_group": "Fm-3c", "share_of_atoms": 0.583, "formation_energy_eV_per_atom": -0.049, "structure_is_by_analogy": true}, {"formula": "Sr2Ni3", "space_group": "P-3m1", "share_of_atoms": 0.312, "formation_energy_eV_per_atom": -0.048, "structure_is_from": "OQMD"}, {"formula": "Ni", "share_of_atoms": 0.104}], "energy_above_that_mixture_meV_per_atom": 37}, "notes_on_the_results": {"notes": ["The relaxed crystal is itself among the listed phases, one from OQMD.", "No lower state came from starting with parallel or opposed spins."]}, "run_times": {"relaxation_and_ground_state": ["The learned potential PET-OMat, first guess at the structure, which DFT may not use (6 atoms): 11 s on 4 vCPUs (AMD EPYC).", "r²SCAN single point, 13 runs: from 7 s (6 atoms, 150 k-points, spin-polarised) to 42 s (12 atoms, 216 k-points, spin-polarised, light settings) on 4 vCPUs (AMD EPYC), summing to 3.0 min.", "r²SCAN single point (12 atoms, 240 k-points, spin-polarised, light settings): 11 s on 16 vCPUs (AMD EPYC).", "r²SCAN relaxation (6 atoms, 640 k-points, 7 steps): 20 s on 4 vCPUs (AMD EPYC).", "r²SCAN single point with band energies (6 atoms, 640 k-points, bands at 213 k-points): 15 s on 4 vCPUs (AMD EPYC).", "Together these used 18 vCPU-minutes."]}}